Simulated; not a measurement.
{"material": "Cu2Mo3Se4", "space_group": "P-1 (2)", "method": "Plane-wave PAW DFT in our DFT code, on a perfect, fully ordered crystal, which may really be disordered, or stable only at another pressure or temperature. The main method, r²SCAN, relaxed it at 0 K within its space group, and searched its primitive cell for a lower electronic or magnetic state. Its Fermi surface is in r²SCAN, PBEsol, LAK (the meta-GGA of Lebeda, Aschebrock and Kümmel), HSE06 and r²SCAN with spin–orbit coupling, all from that structure and any moments, with no further search. Spin–orbit coupling is left out unless it's named. The interpolated bands were cut into sheets at a row of energies, for a thermal mean at 295 K, and Chambers's formula was summed over the electrons' semiclassical orbits on them, without magnetic breakdown. Except in any section on phonons, the scattering isn't calculated. Every state is assumed to have either the same mean free path λ or the same relaxation time, whose size then cancels from the weak-field Hall coefficient. In r²SCAN with spin–orbit coupling the sheets are the program's coarser ones, since the run with the usual ones failed. The Hall tensors for assumed scattering in r²SCAN with spin–orbit coupling, at 295 K, and any bands' parts of them, come instead from further runs, in which our own code summed the weak-field limit of Chambers's formula over the sheets' triangles, with no orbits. Those sheets were cut at the usual accuracy.", "definitions": "The Hall tensor R is that of E = (R B) × J, and is negative for electrons. Its mean is a third of its trace. The Hall density is 1/|eR|, from that mean, and counts the carriers only for a single round pocket. ρλ is the resistivity times an equal path, and its mean is that of the mean conductivity. The Hall mobility is the size of the mean R over the mean resistivity, so in an anisotropic metal it mixes directions. It's left out where the anisotropy is extreme, or puts it above the mobility for every choice of axes. The ballistic conductance is per area of the named plane. x lies along a, y in the plane of a and b, and z at right angles to both.", "tests": "Our tests, as shares of a Hall tensor's largest component (or of 0.5e-10 m³/C, if that is more), for assumed scattering: in the main method, finer meshes and sheets moved about 4,000 metals' tensors at 0 K by a median 0.3%, about one in 100 by over 10%, and the worst by 56%. Our own sum over the triangles stands in for the orbits where the usual sheets failed, where ρλ differs over tenfold between directions, or where the tensors at 0 and 295 K lie very far apart. In PBEsol, VASP with BoltzTraP2 repeated 131 cells of up to 8 atoms within a median 2.5% for equal paths and 5% for equal times, though a tenth were over about 20% off, and the worst 73%. The finer settings moved the mean transverse magnetoresistance at 100 T nm by a median 0.3% of itself and up to 20%, where it's over 0.001%. HSE06's k-mesh is twice as coarse as the others', and neither it nor the phonons' meshes were tested.", "lab_check": "Our Hall coefficients missed their lab check, which was fixed beforehand for equal paths. In 15 nonmagnetic compounds at room temperature, two of them silicides and none an aluminide, the main method's differed from the measured ones by a median 59%, with one sign wrong, and 5 of 14 elements' signs were wrong too. For equal times the compounds' differed by 57%, with no sign wrong. With the phonons' own scattering they differed by 39%, with no sign wrong, in the 14 that gave a value. Most of the measurements are of films or were read off figures, and three doubtful ones were left out. Other studies of three of our worst misses, which we looked for only afterwards, differ from those used by up to tenfold and lie nearer to ours, so these figures may overstate our errors up to twofold.", "doubts": ["Some of these results are doubtful; see the notes after them."], "with_the_phonons'_scattering": "Its phonons weren't calculated, so its stability is unchecked too.", "Hall_coefficient_at_295_K_for_assumed_scattering_1e-10_m3_C": {"r²SCAN": {"equal_mean_free_paths": {"xx": -6.0, "xy": -16.3, "xz": 11.0, "yx": -14.8, "yy": 22.1, "yz": 7.06, "zx": 7.6, "zy": 9.24, "zz": 16.2, "mean": 10.8}, "equal_relaxation_times": {"xx": -30.2, "xy": -16.0, "xz": 16.0, "yx": -14.5, "yy": -4.83, "yz": 8.95, "zx": 21.3, "zy": 17.4, "zz": -12.5, "mean": -15.9}}, "PBEsol": {"equal_mean_free_paths": {"xx": -3.03, "xy": -14.6, "xz": 7.84, "yx": -13.7, "yy": 23.2, "yz": 6.73, "zx": 3.85, "zy": 8.58, "zz": 13.9, "mean": 11.4}, "equal_relaxation_times": {"xx": -24.6, "xy": -13.3, "xz": 13.5, "yx": -12.9, "yy": -1.68, "yz": 9.3, "zx": 13.1, "zy": 14.4, "zz": -5.33, "mean": -10.5}}, "LAK": {"equal_mean_free_paths": {"xx": -8.58, "xy": -18.5, "xz": 13.3, "yx": -17.0, "yy": 21.4, "yz": 7.25, "zx": 7.22, "zy": 7.49, "zz": 19.1, "mean": 10.6}, "equal_relaxation_times": {"xx": -35.9, "xy": -19.2, "xz": 17.7, "yx": -17.4, "yy": -9.4, "yz": 9.37, "zx": 16.1, "zy": 11.5, "zz": -9.2, "mean": -18.2}}, "HSE06": {"equal_mean_free_paths": {"xx": -8.96, "xy": -28.8, "xz": 22.3, "yx": -26.0, "yy": 48.7, "yz": 12.0, "zx": 24.5, "zy": 26.9, "zz": 32.1, "mean": 23.9}, "equal_relaxation_times": {"xx": -37.8, "xy": -24.4, "xz": 23.7, "yx": -19.4, "yy": 17.8, "yz": 9.1, "zx": 56.2, "zy": 51.3, "zz": -29.5, "mean": -16.5}}, "r²SCAN with spin–orbit coupling": {"equal_mean_free_paths": {"xx": -6.82, "xy": -18.4, "xz": 11.1, "yx": -16.6, "yy": 19.5, "yz": 5.72, "zx": 7.48, "zy": 6.82, "zz": 12.9, "mean": 8.53}, "equal_relaxation_times": {"xx": -31.4, "xy": -17.6, "xz": 15.6, "yx": -15.7, "yy": -8.71, "yz": 8.08, "zx": 18.3, "zy": 12.4, "zz": -13.1, "mean": -17.7}}}, "its_mean_for_equal_paths": {"sign": "All 5 methods with a value have it positive, though they share that assumption.", "range_across_methods_1e-10_m3_C": 15.4, "as_percent_of_their_mean_size": 120.0, "equal_times_give_the_opposite_sign_in": ["r²SCAN", "PBEsol", "LAK", "HSE06", "r²SCAN with spin–orbit coupling"]}, "by_band_in_r²SCAN_for_equal_paths": {"about": "The bands near the Fermi level, upwards in energy, but for those with next to no part. Two that a screw axis sticks together on a face of the zone count as one.", "bands": [{"percent_of_the_conductivity": 0.0, "part_of_the_mean_Hall_coefficient_1e-10_m3_C": 0.024}, {"percent_of_the_conductivity": 49.1, "part_of_the_mean_Hall_coefficient_1e-10_m3_C": 35.2}, {"percent_of_the_conductivity": 50.8, "part_of_the_mean_Hall_coefficient_1e-10_m3_C": -24.5}]}, "magnetoresistance": {"about": "The rise of the resistivity in a field, in % and to no finer than 0.001, for equal paths. It depends only on the field times the path. A mean is over fields and currents along x, y and z. These values have no lab check.", "transverse_mean": {"r²SCAN": {"100 T nm": 2.3, "1000 T nm": 63.0}, "PBEsol": {"100 T nm": 2.3, "1000 T nm": 64.0}, "LAK": {"100 T nm": 2.2, "1000 T nm": 62.0}, "HSE06": {"100 T nm": 3.1, "1000 T nm": 89.0}, "r²SCAN with spin–orbit coupling": {"100 T nm": 1.8, "1000 T nm": 59.0}}, "longitudinal_mean": {"r²SCAN": {"100 T nm": 1.4, "1000 T nm": 30.0}, "PBEsol": {"100 T nm": 1.4, "1000 T nm": 31.0}, "LAK": {"100 T nm": 1.3, "1000 T nm": 28.0}, "HSE06": {"100 T nm": 1.8, "1000 T nm": 32.0}, "r²SCAN with spin–orbit coupling": {"100 T nm": 0.97, "1000 T nm": 27.0}}, "in_r²SCAN_at_100_T_nm": {"field along x": {"current along x": 1.6, "current along y": 2.5, "current along z": 2.6}, "field along y": {"current along x": 2.9, "current along y": 1.7, "current along z": 2.7}, "field along z": {"current along x": 1.8, "current along y": 1.4, "current along z": 0.96}}}, "Fermi_surface": {"r²SCAN": {"rho_lambda_1e-16_ohm_m2": {"xx": 110.0, "xy": 14.9, "xz": -22.0, "yx": 14.9, "yy": 95.3, "yz": -22.0, "zx": -22.0, "zy": -22.0, "zz": 65.7, "mean": 77.5}, "mean_speed_1e5_m_s": 1.63, "ballistic_conductance_1e15_S_m2": {"(001)": 0.117, "(100)": 0.0786, "(010)": 0.0813, "(110)": 0.067, "(101)": 0.106, "(011)": 0.115, "(111)": 0.0991}}, "PBEsol": {"rho_lambda_1e-16_ohm_m2": {"xx": 96.7, "xy": 14.6, "xz": -20.1, "yx": 14.6, "yy": 82.5, "yz": -19.5, "zx": -20.1, "zy": -19.5, "zz": 64.9, "mean": 71.8}, "mean_speed_1e5_m_s": 1.52, "ballistic_conductance_1e15_S_m2": {"(001)": 0.119, "(100)": 0.0882, "(010)": 0.0924, "(110)": 0.0742, "(101)": 0.114, "(011)": 0.124, "(111)": 0.106}}, "LAK": {"rho_lambda_1e-16_ohm_m2": {"xx": 119.0, "xy": 12.5, "xz": -26.9, "yx": 12.5, "yy": 109.0, "yz": -25.9, "zx": -26.9, "zy": -25.9, "zz": 69.3, "mean": 82.3}, "mean_speed_1e5_m_s": 1.73, "ballistic_conductance_1e15_S_m2": {"(001)": 0.113, "(100)": 0.0717, "(010)": 0.0724, "(110)": 0.0616, "(101)": 0.103, "(011)": 0.108, "(111)": 0.097}}, "HSE06": {"rho_lambda_1e-16_ohm_m2": {"xx": 182.0, "xy": 8.76, "xz": -34.8, "yx": 8.76, "yy": 184.0, "yz": -35.5, "zx": -34.8, "zy": -35.5, "zz": 74.0, "mean": 106.0}, "mean_speed_1e5_m_s": 2.27, "ballistic_conductance_1e15_S_m2": {"(001)": 0.102, "(100)": 0.0496, "(010)": 0.0482, "(110)": 0.0449, "(101)": 0.0822, "(011)": 0.0829, "(111)": 0.0743}}, "r²SCAN with spin–orbit coupling": {"rho_lambda_1e-16_ohm_m2": {"xx": 112.0, "xy": 16.2, "xz": -22.9, "yx": 16.2, "yy": 97.6, "yz": -22.5, "zx": -22.9, "zy": -22.5, "zz": 69.3, "mean": 80.5}, "mean_speed_1e5_m_s": 1.53, "ballistic_conductance_1e15_S_m2": {"(001)": 0.111, "(100)": 0.0766, "(010)": 0.0791, "(110)": 0.0649, "(101)": 0.102, "(011)": 0.11, "(111)": 0.0951}}}, "at_0_K": {"Hall_coefficient_1e-10_m3_C": {"r²SCAN": {"equal_mean_free_paths": {"xx": 26.2, "xy": -28.7, "xz": 17.5, "yx": -21.7, "yy": 73.4, "yz": 10.4, "zx": 20.6, "zy": 21.6, "zz": 50.1, "mean": 49.9}, "equal_relaxation_times": {"xx": -17.8, "xy": -44.7, "xz": 23.3, "yx": -39.3, "yy": 44.5, "yz": 8.3, "zx": 30.9, "zy": 34.7, "zz": -11.6, "mean": 5.04}}, "PBEsol": {"equal_mean_free_paths": {"xx": 21.6, "xy": -27.3, "xz": 10.4, "yx": -23.2, "yy": 67.2, "yz": 13.1, "zx": 9.91, "zy": 22.6, "zz": 35.5, "mean": 41.4}, "equal_relaxation_times": {"xx": -10.9, "xy": -38.7, "xz": 18.9, "yx": -34.8, "yy": 45.0, "yz": 9.81, "zx": 19.0, "zy": 28.0, "zz": -0.774, "mean": 11.1}}, "LAK": {"equal_mean_free_paths": {"xx": 24.1, "xy": -30.3, "xz": 20.0, "yx": -24.5, "yy": 75.4, "yz": 17.7, "zx": 20.2, "zy": 30.7, "zz": 56.8, "mean": 52.1}, "equal_relaxation_times": {"xx": -23.4, "xy": -51.2, "xz": 26.5, "yx": -45.4, "yy": 33.1, "yz": 10.7, "zx": 24.6, "zy": 26.0, "zz": -6.62, "mean": 1.02}}, "HSE06": {"equal_mean_free_paths": {"xx": 12.3, "xy": -46.8, "xz": 21.7, "yx": -44.9, "yy": 87.1, "yz": 8.46, "zx": 16.7, "zy": 19.0, "zz": 46.3, "mean": 48.5}, "equal_relaxation_times": {"xx": -21.3, "xy": -48.4, "xz": 28.0, "yx": -41.2, "yy": 48.0, "yz": 11.0, "zx": 56.9, "zy": 58.4, "zz": -20.9, "mean": 1.93}}, "r²SCAN with spin–orbit coupling": {"equal_mean_free_paths": {"xx": 27.6, "xy": -28.9, "xz": 17.3, "yx": -23.5, "yy": 62.5, "yz": 11.0, "zx": 15.9, "zy": 15.5, "zz": 55.4, "mean": 48.5}, "equal_relaxation_times": {"xx": -12.0, "xy": -50.8, "xz": 24.0, "yx": -45.0, "yy": 40.4, "yz": 4.64, "zx": 29.9, "zy": 23.5, "zz": -13.7, "mean": 4.87}}}, "largest_change_of_a_component_with_finer_meshes_and_sheets_in_r²SCAN": {"equal_mean_free_paths": {"1e-10_m3_C": 0.15, "percent_of_the_largest_component": 0.2}, "equal_relaxation_times": {"1e-10_m3_C": 0.082, "percent_of_the_largest_component": 0.2}}}, "copper_calculated_likewise": {"Hall_coefficient_at_295_K_1e-10_m3_C": {"with_the_phonons'_scattering": {"r²SCAN": -0.399, "PBEsol": -0.389, "RPBE": -0.477}, "equal_mean_free_paths": {"r²SCAN": -0.357, "PBEsol": -0.358, "LAK": -0.35, "HSE06": -0.375}, "equal_relaxation_times": {"r²SCAN": -0.452, "PBEsol": -0.453, "LAK": -0.444, "HSE06": -0.472}}, "transverse_magnetoresistance_at_100_T_nm_percent": {"r²SCAN": 0.027, "PBEsol": 0.027, "LAK": 0.027, "HSE06": 0.028}}, "structure_in_r²SCAN": {"conventional_cell": {"lengths_A": [6.8917, 6.9127, 7.9826], "angles_deg": [74.22, 75.14, 85.87]}, "primitive_vectors_A": [[6.8917, 0.0, 0.0], [0.4984, 6.8947, 0.0], [2.0471, 2.0291, 7.444]], "fractional_sites": [["Cu", 0.1331, 0.232, 0.419], ["Cu", 0.8669, 0.768, 0.581], ["Cu", 0.2313, 0.8661, 0.4819], ["Cu", 0.7687, 0.1339, 0.5181], ["Mo", 0.0, 0.0007, 0.7648], ["Mo", 0.0, 0.9993, 0.2352], ["Mo", 0.0761, 0.7257, 0.0441], ["Mo", 0.9239, 0.2743, 0.9559], ["Mo", 0.273, 0.0749, 0.92], ["Mo", 0.727, 0.9251, 0.08], ["Se", 0.1905, 0.3486, 0.6541], ["Se", 0.8095, 0.6514, 0.3459], ["Se", 0.2042, 0.338, 0.1025], ["Se", 0.7958, 0.662, 0.8975], ["Se", 0.3399, 0.7944, 0.1996], ["Se", 0.6601, 0.2056, 0.8004], ["Se", 0.3462, 0.8062, 0.7446], ["Se", 0.6538, 0.1938, 0.2554]]}, "notes_on_the_results": {"doubts": ["In HSE06 the program warned of a possible lower state, with a gap or unpaired spins, though true metals can get that warning too. None was searched for.", "The mean Hall coefficient's sign depends on the scattering: r²SCAN's for equal paths is the opposite of that for equal times, and so may be wrong.", "In r²SCAN its bands' parts of the mean Hall coefficient for equal paths nearly cancel, so unequal scattering could change even its sign.", "In r²SCAN its ρλ differs 2.6-fold between directions, so a polycrystal's Hall coefficient can lie far from this mean."]}, "run_times": ["r²SCAN relaxation of the crystal, with a search for lower electronic states, in our DFT code (18 atoms): 670 s on 32 vCPUs (AMD EPYC).", "r²SCAN Fermi sheets at 295 K, with their orbits in a magnetic field, in our DFT code (18 atoms): 527 s on 16 vCPUs (Intel Xeon).", "r²SCAN Fermi sheets at 0 K, with their orbits in a magnetic field, in our DFT code, 2 runs (18 atoms): 165 to 667 s each on 16 vCPUs (Intel Xeon).", "PBEsol Fermi sheets at 295 K, with their orbits in a magnetic field, in our DFT code (18 atoms): 190 s on 16 vCPUs (AMD EPYC).", "PBEsol Fermi sheets at 0 K, with their orbits in a magnetic field, in our DFT code (18 atoms): 194 s on 16 vCPUs (Intel Xeon).", "LAK Fermi sheets at 295 K, with their orbits in a magnetic field, in our DFT code (18 atoms): 498 s on 16 vCPUs (Intel Xeon).", "LAK Fermi sheets at 0 K, with their orbits in a magnetic field, in our DFT code (18 atoms): 450 s on 16 vCPUs (Intel Xeon).", "HSE06 Fermi sheets at 295 K, with their orbits in a magnetic field, in our DFT code (18 atoms): 450 s on 16 vCPUs (AMD EPYC).", "HSE06 Fermi sheets at 0 K, with their orbits in a magnetic field, in our DFT code (18 atoms): 431 s on 16 vCPUs (AMD EPYC).", "r²SCAN with spin–orbit coupling Fermi sheets at 295 K, with their orbits in a magnetic field, in our DFT code, in which at least one calculation stopped for want of memory, 2 runs: 418 to 538 s each on 16 vCPUs (Intel Xeon).", "r²SCAN with spin–orbit coupling Fermi sheets at 295 K, with their orbits in a magnetic field, in our DFT code (18 atoms): 326 s on 32 vCPUs (AMD EPYC 9755).", "r²SCAN with spin–orbit coupling Fermi sheets at 0 K, with their orbits in a magnetic field, in our DFT code, in which at least one calculation stopped for want of memory: 600 s on 16 vCPUs (Intel Xeon).", "r²SCAN with spin–orbit coupling Fermi sheets at 0 K, with their orbits in a magnetic field, in our DFT code (18 atoms): 414 s on 32 vCPUs (AMD EPYC).", "r²SCAN with spin–orbit coupling Fermi sheets at 295 K, for the sum over their triangles, in our DFT code, in which at least one calculation stopped for want of memory: 199 s on 16 vCPUs (AMD EPYC).", "r²SCAN with spin–orbit coupling Fermi sheets at 295 K, for the sum over their triangles, in our DFT code, in which at least one calculation stopped for want of memory (18 atoms): 771 s on 32 vCPUs (AMD EPYC).", "r²SCAN with spin–orbit coupling Fermi sheets at 295 K, for the sum over their triangles, in our DFT code (18 atoms): 865 s on 32 vCPUs (AMD EPYC)."]}